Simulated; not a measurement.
{"formula": "NaSr3BiO6", "space_group": "R-3c", "property": "Seebeck coefficient against doping and temperature", "of": {"carriers": "holes"}, "method": {"name": "Boltzmann equation at a constant relaxation time, on HSE06's bands with spin–orbit coupling, as our own script fitted them to its levels and r²SCAN's", "program": "The DFT code and BoltzTraP2 26.3.1", "known_error": "In our only tests with gaps over 1 eV in r²SCAN, on three oxides and TiCoSb, whose gaps reach 2.2 eV, it fell short of all 14 measured coefficients, typically by a third."}, "notes": ["BoltzTraP2 interpolated the bands from 74 k-points that symmetry leaves distinct, and misses further points near the edges by about 5 meV.", "Each mass is that of one parabolic band with as many holes and the same conductivity or Seebeck coefficient.", "The values without an axis are for grains of all orientations side by side.", "While one sign of carrier conducts, the coefficient depends on how the relaxation time changes with energy, and not on its length. The second set of values has scattering in proportion to the density of states, which in doped crystals missed measurements by more, nearly always falling short, and sometimes had the wrong sign.", "Doping only moves the Fermi level in the static crystal's bands, which is crude at 10²¹ per cm³. Phonon drag and polarons are left out, and whether the crystal can be so doped or so heated isn't calculated.", "The remaining notes are on the crystal's structure and ground state.", "The gap in r²SCAN is typically 20 to 30% too narrow, by our tests."], "caution": "Some of these results are doubtful; see the notes after them.", "structure": {"cell": {"a": 9.955, "c": 11.739}, "sites": [["Na", "6a", 0, 0, 0.25], ["Sr", "18e", 0.3501, 0, 0.25], ["Bi", "6b", 0, 0, 0], ["O", "36f", 0.0297, 0.1868, 0.397]], "relaxed_in": "r²SCAN", "starting_structure": "a calculated one from the Materials Project"}, "values": {"net_doping_per_cm3": [1e+18, 1e+19, 1e+20, 1e+21], "seebeck_coefficient_microvolt_per_K": {"300 K": [732, 534, 338, 158], "600 K": [820, 621, 423, 229], "900 K": [869, 671, 473, 277]}, "seebeck_coefficient_with_scattering_by_density_of_states_microvolt_per_K": {"300 K": [646, 448, 253, 80], "600 K": [754, 556, 358, 168], "900 K": [815, 617, 419, 225]}, "seebeck_coefficient_by_axis_microvolt_per_K": {"a": {"300 K": [743, 545, 348, 164], "600 K": [823, 624, 426, 231], "900 K": [870, 672, 474, 277]}, "c": {"300 K": [714, 515, 320, 145], "600 K": [814, 615, 418, 225], "900 K": [868, 669, 471, 276]}}, "conductivity_over_relaxation_time_1e18_per_ohm_m_s": {"300 K": [0.0076, 0.076, 0.74, 6.2], "600 K": [0.0043, 0.043, 0.42, 3.9], "900 K": [0.003, 0.03, 0.3, 2.8]}, "conductivity_over_relaxation_time_by_axis_1e18_per_ohm_m_s": {"a": {"300 K": [0.0072, 0.072, 0.71, 6.2], "600 K": [0.0043, 0.043, 0.43, 3.9], "900 K": [0.003, 0.03, 0.3, 2.9]}, "c": {"300 K": [0.0084, 0.084, 0.81, 6.2], "600 K": [0.0043, 0.043, 0.42, 3.8], "900 K": [0.003, 0.03, 0.29, 2.8]}}, "fermi_level_below_the_valence_band_top_eV": {"300 K": [-0.16, -0.1, -0.04, 0.03], "600 K": [-0.39, -0.27, -0.15, -0.02], "900 K": [-0.64, -0.46, -0.28, -0.1]}, "conductivity_mass_in_electron_masses": {"300 K": [3.7, 3.7, 3.8, 4.5], "600 K": [6.6, 6.6, 6.6, 7.3], "900 K": [9.4, 9.4, 9.4, 9.9]}, "seebeck_mass_in_electron_masses": {"300 K": [6.3, 6.4, 6.4, 6.6], "600 K": [6.3, 6.3, 6.2, 6.1], "900 K": [6.1, 6.1, 6.1, 6.1]}, "highest_power_factor_over_relaxation_time_1e10_W_per_m_K2_s": {"300 K": 16, "600 K": 20, "900 K": 22}, "doping_at_that_power_factor_per_cm3": {"300 K": 8e+20, "600 K": 1e+21, "900 K": 1e+21}, "seebeck_coefficient_at_that_power_factor_microvolt_per_K": {"300 K": 172, "600 K": 229, "900 K": 277}, "gap_of_these_bands_eV": 3.56}, "ground_state": {"method": "r²SCAN", "program": "dft", "energy_above_hull_meV_per_atom": 0, "magnetic_order": "none"}, "notes_on_the_results": {"notes": ["The bands are r²SCAN's, corrected by a fit to HSE06's own levels at 48 k-points. Near the edges the fit misses a point that is left out of it by about 13 meV, on average.", "The bands have a gap of 3.56 eV, against a gap of 2.55 eV in r²SCAN with spin–orbit coupling.", "Within 0.3 eV of their top, the valence bands have maxima at the zone-boundary point k = (0.5, 0.5, 0) (3 valleys), at the zone-boundary point k = (0.5, 0.5, 0) (3 valleys, 0.06 eV lower), at a point near k = (0.13, 0, 1.08) (2 valleys, 0.10 eV lower), at a point near k = (0, 0, 1.15) (2 valleys, 0.13 eV lower) and further off at other points. Here k is in the reciprocal axes of the conventional cell. Near the valence band's top the fit misses one of HSE06's own levels by 60 meV, so a valley there may be only the fit's, and the holes' masses and coefficients may be well off. Valleys with a barrier of under 15 meV between them count as one.", "The highest power factor is sought among the dopings of 10¹⁷ to 10²¹ per cm³ that give the coefficient the carriers' own sign, and leave the Fermi level within 0.5 eV of the gap. At 600 and 900 K it is still rising at one of those limits."]}, "run_times": {"this_property": ["r²SCAN+SOC single point with band energies, 5 runs (22 atoms, 32 k-points): from 16 s (bands at 6 k-points) to 1.8 min (bands at 89 k-points) on 16 vCPUs (Intel Xeon), summing to 3.5 min.", "Gaussian-process model of a hybrid's correction to the bands, 4 runs: 1 to 3 s each on 4 vCPUs (AMD EPYC), summing to 8 s.", "HSE06+SOC single point with band energies, 7 runs (22 atoms, 3×3×3 k-mesh, bands at 6 k-points, light settings): 2.8 to 4.4 min each on 32 vCPUs (Intel Xeon), summing to 25 min.", "BoltzTraP2, band interpolation and Boltzmann transport (22 atoms, 24 bands, 74 irreducible k-points): 8 s on 4 vCPUs (AMD EPYC).", "BoltzTraP2, band interpolation and search for valleys (22 atoms, 24 bands, 74 irreducible k-points): 3 s on 4 vCPUs (AMD EPYC).", "Together these used 14 vCPU-hours."]}}